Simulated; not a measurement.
{"formula": "Y2Ni5Zn12", "space_group": "R-3m", "property": "Bader charges", "method": {"name": "r²SCAN, with Bader's analysis of the density", "program": "our DFT code", "known_error": "In our tests on over 100 crystals, our DFT code's and VASP's mean charges of an element differed by 0.01 e in the median, and by about 0.3 e at most, in perchlorates, where our DFT code's match a calculation with all the electrons."}, "notes": ["Sites are numbered by element in the order of the structure's list, and are given only where an element's atoms differ by 0.05 e or more.", "A Bader charge is not an oxidation state: in a salt it's usually smaller, and in an alloy it also counts how the atoms share the space.", "Our own script averages the atoms' charges, and gives any maximum of the density on a bond between two like atoms of a non-metal or metalloid to those atoms.", "Electrons between the atoms, as in an electride, count as an atom's unless the density has a maximum there."], "values": {"mean_charges_e": {"Y": 1.68, "Ni": -0.37, "Zn": -0.13}, "charges_of_unlike_sites_e": {"Ni1": -0.25, "Ni2": -0.45}, "mean_basin_volumes_Å3": {"Y": 15.8, "Ni": 13.2, "Zn": 14.6}}, "structure": {"cell": {"a": 8.695, "c": 12.5}, "sites": [["Y", "6c", 0, 0, 0.3305], ["Ni", "6c", 0, 0, 0.1011], ["Ni", "9d", 0.5, 0, 0.5], ["Zn", "18f", 0.2851, 0, 0], ["Zn", "18h", 0.1618, 0.8382, 0.1819]], "relaxed_in": "r²SCAN", "starting_structure": "a calculated one from the Alexandria database"}, "ground_state": {"method": "r²SCAN", "program": "our DFT code", "energy_above_hull_meV_per_atom": 34, "magnetic_order": "none"}, "run_times": {"this_property": ["Our DFT code, r²SCAN single point with Bader charges (19 atoms, 400 k-points): 30 s on 16 vCPUs (Intel Xeon)."]}}